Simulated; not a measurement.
{"formula": "SrBi6O4(PO4)4", "space_group": "P-1", "property": "point defect", "of": {"defect": "La on Sr's site"}, "method": {"name": "HSE06 supercell at one k-point, with the atoms held where r²SCAN left them after a search in PBEsol, and corrected for its size", "program": "VASP 6.6.1, with our DFT code for the band gap and the permittivities, and pydefect 0.10.1 for the correction", "known_error": "Twenty donors' levels were 0.13 eV from measured ones on average, but the eight deeper than 0.1 eV were 0.3 off and the worst 1.2."}, "notes": ["Charges from +1 to −1 were calculated, in a supercell of 93 atoms whose images lie 10.1 Å apart. There, at one mean-value k-point, away from Γ, VASP relaxed eleven defect structures with PBEsol, and then, with r²SCAN, the best at each charge that the defect held. A relaxation stops, often at its first step in the second functional, once it is predicted to gain under 4 meV more in the first or 8 meV in the second, and that gain is counted. One that runs out of steps may have up to 50 meV left. The size correction (after Kumagai and Oba) uses a static permittivity of 17 to 58 by axis.", "Where La has a partly filled d or f shell, its levels are less sure, since its structures and spins come from semilocal functionals, and a hybrid too can misplace such a shell.", "This La has its usual valence at a charge of +1, so at −1 the last electrons may be trapped on the host's atoms beside it. Only the nearest neighbours are listed, so longer bonds may be left out.", "In such a compound of Bi, HSE06's gap may be too wide as well as too narrow, and the levels' depths err with it.", "The remaining notes are on the crystal's structure and ground state.", "With spin–orbit coupling a gap in r²SCAN is usually too narrow, so it needn't be nearer the real one than the gap without."], "caution": "Some of these results are doubtful; see the notes after them.", "values": {"host_band_gap_eV": 4.93, "stable_charges": null, "transition_levels": [{"charges": "+1/-1", "above_valence_band_eV": null, "below_conduction_band_eV": null}]}, "structure": {"cell": {"a": 6.979, "b": 7.625, "c": 9.215, "alpha": 107.25, "beta": 93.22, "gamma": 112.18}, "sites": [["Sr", "1a", 0, 0, 0], ["Bi", "2i", 0.1941, 0.6954, 0.6731], ["Bi", "2i", 0.3322, 0.1262, 0.5102], ["Bi", "2i", 0.4352, 0.7892, 0.0837], ["P", "2i", 0.0475, 0.2684, 0.7581], ["P", "2i", 0.3456, 0.3982, 0.2576], ["O", "2i", 0.0477, 0.7891, 0.4142], ["O", "2i", 0.1228, 0.8269, 0.1556], ["O", "2i", 0.1288, 0.261, 0.2782], ["O", "2i", 0.1493, 0.5005, 0.8333], ["O", "2i", 0.2123, 0.1779, 0.76], ["O", "2i", 0.3226, 0.9057, 0.9011], ["O", "2i", 0.353, 0.3261, 0.0844], ["O", "2i", 0.3737, 0.6196, 0.314], ["O", "2i", 0.4449, 0.9702, 0.6343], ["O", "2i", 0.4805, 0.6218, 0.6457]], "relaxed_in": "r²SCAN", "starting_structure": "a measured one from the Crystallography Open Database"}, "ground_state": {"method": "r²SCAN", "program": "our DFT code", "energy_above_hull_meV_per_atom": 0, "magnetic_order": "none"}, "notes_on_the_results": {"notes": ["VASP then ran HSE06 on four of the defect's structures and on the perfect cell, with the atoms held. Those are the states that were stable in r²SCAN or might become so, with any other spin that lay lowest in PBEsol but that neither of the two could hold, and the hybrid hasn't tested any other charge. The valence-band top is the perfect cell's highest level, moved by r²SCAN's step from its k-point to the true top, and the gap of 4.9 eV is HSE06's by our DFT code. These values leave out spin–orbit coupling, which narrows the ground state's gap by 0.55 eV.", "As the Fermi level rises through the gap, the defect's charge seems to go from +1 to −1. (+1/−1) isn't settled: at a charge of 0, the study in r²SCAN, with self-interaction taken out, traps its electron, and the hybrid binds it less than that study does, and by under 0.6 eV if at all, on a structure from that study. Whatever that state's energy, the charges +1 and −1 cross 4.11 eV above the valence-band top and 0.82 eV below the conduction-band bottom, so the donor level is at least that deep. The charge of −1 may not be stable at all, since the state at a charge of 0 may lie lower.", "Counting from the valence-band top, the study from r²SCAN's energies, in the same gap, has (+1/0) at 3.99 eV; (0/−1) unsettled at 4.32 eV. That study's energy at a charge of 0 isn't plain r²SCAN's, whose self-interaction tends to spread a carrier. The trapped electron's energy is taken from its orbital, as calculated in the same structure without that carrier.", "At a charge of +1, it has 8 O at 2.49 to 2.66 Å, where Sr had 8 O at 2.52 to 2.74 Å. At a charge of −1, it has 8 O at 2.31 to 2.75 Å, where Sr had 8 O at 2.52 to 2.74 Å.", "With self-interaction taken out, the study in r²SCAN traps an electron 0.94 eV from the conduction-band bottom, at a charge of 0. Methods can differ by half an eV or more on such a carrier, even on one structure.", "These further numbers aren't settled. A state at a charge of 0 isn't counted, since a carrier is bound less than in r²SCAN with its self-interaction taken out. If it is counted, then by HSE06's own states, at +1, 0 and −1, the metastable (+1/0) lies 0.59 eV below the conduction-band bottom.", "The remaining notes are on the crystal's structure and ground state.", "Without spin–orbit coupling, a wide gap in r²SCAN of an oxide of Bi is typically within about 10% of the measured edge of absorption."]}, "run_times": {"this_property": ["Our DFT code, r²SCAN single point (31 atoms, 24 k-points): 7 s on 16 vCPUs (AMD EPYC).", "Our DFT code, HSE06 single point with band energies (31 atoms, 18 k-points, bands at 4 k-points): 3.6 min on 16 vCPUs (AMD EPYC).", "Our DFT code, r²SCAN single point with band energies (31 atoms, 60 k-points, bands at 4 k-points): 19 s on 16 vCPUs (AMD EPYC).", "Our DFT code, r²SCAN DFPT Γ-point phonons, permittivity and Born charges with their ground state (31 atoms, 24 k-points, further k-points of its own for the field's response): 2.0 min on 16 vCPUs (AMD EPYC).", "pydefect, finite-size charge corrections, 19 runs: 2 to 5 s each on 4 vCPUs, summing to 48 s.", "Its runs, timed or not, include those on the perfect crystal, and the semilocal search for the defect's structures."]}}